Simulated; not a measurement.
{"formula": "Sr2CrNbO6", "space_group": "C2/m", "property": "phonon spectrum", "method": {"name": "harmonic phonons by finite displacements in r²SCAN+U", "program": "The DFT code for the forces and phonopy 4.13 for the interpolation, with our own scripts for the force constants and sums", "known_error": "In our tests of r²SCAN on magnetic insulators, mostly with a U, the highest optical frequency at Γ, without any longitudinal shift, was typically 1% from the measured one and at worst 35% (17 crystals), and the entropy, which lacks the spins' part, up to 22% too low (4)."}, "notes": ["The force constants are from frozen waves at 8 distinct wavevectors, on a superlattice that is at least 11 Å across.", "Its magnetic state has less symmetry than its space group, as has any distortion that comes with it, which can split modes, and where it makes two kinds of one named point, the softer is listed.", "The LO–TO splitting is from Born charges and ε∞ found by perturbation theory with PBEsol+U, on the crystal as relaxed in PBEsol+U, with a U of 2.8 eV on Cr, so the longitudinal modes and the highest frequency are less sure than the rest.", "The sums over the modes are given whether or not the crystal survives to each temperature, and leave out anharmonicity, thermal expansion and the spins' part.", "An instability between the calculated wavevectors could be missed, as could a weak one to a uniform strain.", "The Debye temperature is that of a Debye spectrum with the same mean frequency, and can lie far from the usual one, which rests on the sound waves.", "The dispersion's lines are in the reciprocal axes of the conventional cell, and run from Γ up to the wave that doubles the primitive cell. A point with * is interpolated, which is least sure for the lowest branches, and can make a real mode imaginary. At ζ = 0 the longitudinal modes have their shift for that direction. The moments make some equivalent directions unlike. Each line is only one of those, and its indices don't say which.", "Wavevectors q are in the reciprocal axes of the conventional cell.", "The remaining notes are on the crystal's structure and ground state.", "In our tests on oxides, the gap in r²SCAN with a U missed measured ones by 0.5 eV on average, and was about as often too wide as too narrow.", "r²SCAN+U can choose the wrong magnetic order, or give one to a crystal that really has none."], "values": {"has_imaginary_modes": false, "highest_frequency_cm-1": 834, "optical_frequencies_at_gamma_cm-1": [47, 47, 126, 133, 136, 139, 142, 153, 157, 275, 280, 302, 317, 320, 323, 374, 376, 377, 423, 430, 433, 566, 568, 575, 615, 617, 830], "frequencies_at_zone_boundary_cm-1": {"q = (1, 0, 0)": [38, 98, 101, 111, 117, 126, 158, 164, 170, 200, 251, 262, 279, 284, 301, 307, 328, 330, 336, 349, 428, 435, 459, 497, 551, 554, 563, 623, 762, 809], "q = (1/2, 1/2, 1/2)": [78, 100, 103, 105, 107, 118, 159, 162, 183, 199, 256, 260, 272, 289, 291, 305, 320, 330, 343, 346, 430, 431, 456, 499, 552, 556, 558, 621, 761, 809], "q = (0, 0, 1/2)": [87, 101, 105, 107, 118, 129, 170, 172, 187, 200, 206, 211, 240, 296, 298, 306, 347, 348, 358, 379, 401, 411, 460, 477, 584, 586, 606, 610, 789, 815], "q = (1, 0, 1/2)": [88, 97, 108, 109, 119, 126, 164, 182, 189, 198, 204, 209, 238, 288, 297, 315, 341, 353, 365, 374, 404, 409, 460, 477, 584, 587, 607, 609, 788, 815], "q = (1/2, 1/2, 0)": [92, 100, 109, 111, 120, 132, 171, 176, 185, 194, 224, 232, 238, 290, 296, 303, 341, 346, 367, 379, 407, 412, 451, 470, 585, 589, 606, 612, 788, 814]}, "dispersion_cm-1": {"(ζ, 0, 0)": {"ζ = 0": [0, 0, 0, 47, 47, 126, 133, 136, 139, 153, 157, 167, 275, 280, 303, 320, 323, 366, 374, 377, 423, 430, 433, 440, 566, 575, 615, 617, 745, 830], "ζ = 1/2*": [17, 92, 105, 119, 120, 124, 137, 156, 163, 168, 192, 217, 282, 294, 305, 307, 329, 337, 362, 364, 431, 439, 445, 466, 574, 581, 603, 635, 773, 832], "ζ = 1": [38, 98, 101, 111, 117, 126, 158, 164, 170, 200, 251, 262, 279, 284, 301, 307, 328, 330, 336, 349, 428, 435, 459, 497, 551, 554, 563, 623, 762, 809]}, "(0, ζ, 0)": {"ζ = 0": [0, 0, 0, 47, 47, 126, 133, 136, 142, 153, 157, 167, 275, 281, 302, 317, 322, 366, 376, 377, 423, 430, 433, 438, 568, 575, 615, 617, 742, 830], "ζ = 1/2*": [86, 92, 105, 117, 126, 142, 158, 170, 180, 192, 193, 211, 266, 277, 297, 318, 327, 343, 346, 385, 403, 410, 464, 468, 556, 576, 595, 598, 768, 806], "ζ = 1": [38, 98, 101, 111, 117, 126, 158, 164, 170, 200, 251, 262, 279, 284, 301, 307, 328, 330, 336, 349, 428, 435, 459, 497, 551, 554, 563, 623, 762, 809]}, "(0, 0, ζ)": {"ζ = 0": [0, 0, 0, 47, 47, 126, 133, 136, 139, 147, 153, 174, 275, 280, 303, 318, 321, 366, 374, 376, 423, 430, 433, 446, 566, 570, 615, 617, 746, 830], "ζ = 1/4*": [67, 68, 113, 115, 122, 124, 127, 133, 156, 160, 166, 192, 258, 299, 304, 327, 336, 342, 364, 365, 416, 426, 448, 462, 574, 575, 613, 615, 763, 827], "ζ = 1/2": [87, 101, 105, 107, 118, 129, 170, 172, 187, 200, 206, 211, 240, 296, 298, 306, 347, 348, 358, 379, 401, 411, 460, 477, 584, 586, 606, 610, 789, 815]}}, "density_of_states": {"bin_width_cm-1": 50, "percent_of_modes": [0, 6, 15, 12, 7, 7, 12, 8, 6, 6, 0, 9, 5, 0, 0, 3, 3]}, "mean_frequency_cm-1": 334, "mean_frequency_by_element_cm-1": {"Sr": 127, "Cr": 325, "Nb": 268, "O": 416}, "debye_temperature_of_the_mean_frequency_K": 641, "widest_gap_cm-1": 107, "branch_groups": [{"branches": 24, "range_cm-1": [0, 499], "kinetic_energy_percent": {"O": 51, "Sr": 25, "Cr": 12, "Nb": 12}}, {"branches": 4, "range_cm-1": [549, 635], "kinetic_energy_percent": {"O": 97}}, {"branches": 1, "range_cm-1": [742, 789], "kinetic_energy_percent": {"O": 93}}, {"branches": 1, "range_cm-1": [800, 834], "kinetic_energy_percent": {"O": 98}}], "zero_point_energy_meV_per_atom": 62.1, "vibrational_free_energy_meV_per_atom": {"50 K": 62, "100 K": 60, "200 K": 50, "298 K": 32, "600 K": -59, "1000 K": -236}, "vibrational_entropy_J_per_K_mol_atoms": {"50 K": 1.3, "100 K": 5.3, "200 K": 13.8, "298 K": 21.0, "600 K": 36.2, "1000 K": 48.4}, "isochoric_heat_capacity_J_per_K_mol_atoms": {"50 K": 3.3, "100 K": 8.7, "200 K": 16.0, "298 K": 19.6, "600 K": 23.3, "1000 K": 24.3}, "isochoric_specific_heat_at_298_K_J_per_g_K": 0.472, "mean_on_site_force_constant_N_per_m": {"Sr": 99, "Cr": 361, "Nb": 495, "O": 199}, "rms_displacement_along_one_axis_at_298_K_Å": {"Sr": 0.083, "Cr": 0.052, "Nb": 0.053, "O": 0.089}, "rms_displacement_along_one_axis_at_0_K_Å": {"Sr": 0.041, "Cr": 0.034, "Nb": 0.03, "O": 0.058}, "rms_displacement_by_axis_at_298_K_Å": {"Sr": {"a": 0.082, "b": 0.086, "c": 0.08}, "Cr": {"a": 0.053, "b": 0.052, "c": 0.052}, "Nb": {"a": 0.052, "b": 0.053, "c": 0.052}, "O": {"a": 0.086, "b": 0.092, "c": 0.088}}}, "structure": {"cell": {"a": 9.654, "b": 5.572, "c": 5.594, "beta": 125.39}, "sites": [["Sr", "4i", 0.2503, 0, 0.7516], ["Cr", "2a", 0, 0, 0], ["Nb", "2d", 0, 0.5, 0.5], ["O", "4i", 0.2501, 0, 0.2887], ["O", "8j", 0.0198, 0.2499, 0.7696]], "relaxed_in": "r²SCAN+U (U = 1 eV on Cr)", "starting_structure": "a calculated one from the Alexandria database"}, "ground_state": {"method": "r²SCAN+U", "program": "dft", "energy_above_hull_meV_per_atom": 0, "magnetic_order": "antiferromagnetic"}, "notes_on_the_results": {"notes": ["The optical frequencies at Γ are without the shift of the longitudinal modes, which takes none above the highest.", "The zone's boundary is listed only where a wave doubles the cell. The softest mode there has 68% of its kinetic energy on O and 32% on Sr. O moves furthest.", "The forces are those of its calculated antiferromagnetic order at 0 K."]}, "run_times": {"this_property": ["r²SCAN+U single point, 151 runs (spin-polarised): from 13 s (20 atoms, 108 k-points) to 71 s (40 atoms, 54 k-points) on 16 vCPUs, summing to 84 min.", "PBEsol+U single point (20 atoms, 36 k-points, spin-polarised): 14 s on 4 vCPUs (AMD EPYC).", "PBEsol+U relaxation, 3 runs (20 atoms, spin-polarised): from 9 s (36 k-points, 2 steps) to 18 s (36 k-points, 12 steps) on 16 vCPUs (AMD EPYC), summing to 44 s.", "PBEsol+U single point with band energies, 2 runs (20 atoms, 150 k-points, spin-polarised): 17 s (bands at 30 k-points) and 33 s (bands at 144 k-points) on 16 vCPUs (AMD EPYC).", "PBEsol+U DFPT permittivity and Born charges with their ground state (20 atoms, 64 k-points, further k-points of its own for the field's response, spin-polarised): 73 s on 16 vCPUs (AMD EPYC).", "phonopy, phonon spectrum and thermal properties from given force constants (10 atoms): 4 s on 4 vCPUs (Intel Xeon).", "phonopy, phonon density of states from given force constants (10 atoms): 3 s on 4 vCPUs (Intel Xeon).", "phonopy, phonon dispersion from given force constants (10 atoms): 2 s on 4 vCPUs (Intel Xeon).", "Together these used 23 vCPU-hours."]}}